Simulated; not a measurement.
{"formula": "Sm", "space_group": "R-3m", "property": "magnetic ground state among collinear orders", "method": {"name": "r²SCAN", "program": "our DFT code", "known_error": "On metals with no moment on V to Ni or in an f shell in our tests, it told rightly whether a magnet has a net moment or is an antiferromagnet in 4 of 7, gave moments to 7 of 18 that have no magnetic order, and made weak magnets' moments several times too large. Its competing phases and elements may have used any of our builds. Put on one zero, their energies agreed within 0.13 meV per atom in nine of ten, but about one magnetic run in fifty ended in another state."}, "notes": ["The moments are spins alone, and a site's is that within a sphere whose radius is about 0.4 of its atom's shortest bond.", "A label such as Sm2 counts that element's sites, in the structure's order.", "Sm is calculated as trivalent, with its 4f electrons held in the core, so their moment and levels are left out. Its PAW file is pslibrary's, regenerated with an added f projector that was set by agreement with VASP."], "caution": "Some of these results are doubtful; see the notes after them.", "values": {"magnetic_order_without_4f_moments": "antiferromagnetic", "kind_of_order_is_decided_in_this_method": true, "net_moment_without_4f_moments_μB_per_formula_unit": 0.0, "site_moments_without_4f_moments_μB": {"Sm2": [0.22, -0.22]}, "list_of_orders": [{"order": "the ground state's order (spins opposed in all of the Sm2–Sm2 pairs at 3.61 Å)", "energy_meV_per_magnetic_atom": -17.6}, {"order": "no moments", "energy_meV_per_magnetic_atom": 0}]}, "structure": {"cell": {"a": 3.68, "c": 26.449}, "sites": [["Sm", "3a", 0, 0, 0], ["Sm", "6c", 0, 0, 0.2225]], "relaxed_in": "r²SCAN", "starting_structure": "a measured one from the Crystallography Open Database"}, "measured": ["The measured magnetic order is antiferromagnetic, at low temperature (quoted by Holmes-Hewett et al., Scientific Reports, 2023). The calculation holds the 4f electrons of Sm in the core, and so leaves out their moments.", "A real order can be non-collinear, or repeat over a longer distance than any of the few arrangements that are calculated."], "ground_state": {"method": "r²SCAN", "program": "our DFT code", "energy_above_hull_meV_per_atom": 0}, "notes_on_the_results": {"notes": ["By their coarse meshes of k-points, the list's energies can be several meV off.", "Its only moments lie outside the 4f shells of Sm. The real crystal's order would be set by the 4f moments, which are left out.", "Spins are opposed in all of the Sm2–Sm2 pairs at 3.64 Å and in none at 3.68 Å. The spins form alternating (001) layers, 3.0 to 5.9 Å apart. DFT often gives a metal weak moments, outside its 4f shells, that the real one lacks, so this one's may not be real. In the real crystal, ordered 4f spins can induce such weak moments, and set their order.", "This is the lowest state found from six collinear starts. The list's distances and energies, per magnetic atom, are from rougher runs with fewer k-points, on the structure relaxed from parallel spins. With the two compared states relaxed and with the full k-points, this state lies 21 meV per magnetic atom below the state without moments. The atoms that count as magnetic here are 2/3 of the Sm."]}}